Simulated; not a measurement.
{"formula": "La4Y3ScS8", "space_group": "R-3m", "property": "Bader charges", "method": {"name": "r²SCAN, with Bader's analysis of the density", "program": "our DFT code", "known_error": "In our tests on over 100 crystals, our DFT code's and VASP's mean charges of an element differed by 0.01 e in the median, and by about 0.3 e at most, in perchlorates, where our DFT code's match a calculation with all the electrons."}, "notes": ["Sites are numbered by element in the order of the structure's list, and are given only where an element's atoms differ by 0.05 e or more.", "A Bader charge is not an oxidation state: in a salt it's usually smaller, and in an alloy it also counts how the atoms share the space.", "Our own script averages the atoms' charges, and gives any maximum of the density on a bond between two like atoms of a non-metal or metalloid to those atoms.", "Electrons between the atoms, as in an electride, count as an atom's unless the density has a maximum there."], "values": {"mean_charges_e": {"La": 1.46, "Y": 1.81, "Sc": 1.68, "S": -1.62}, "charges_of_unlike_sites_e": {"La1": 1.42, "La2": 1.48}, "mean_basin_volumes_Å3": {"La": 22.9, "Y": 15.0, "Sc": 11.5, "S": 27.0}}, "structure": {"cell": {"a": 7.935, "c": 20.061}, "sites": [["La", "3a", 0, 0, 0], ["La", "9e", 0.5, 0, 0], ["Y", "9d", 0.5, 0, 0.5], ["Sc", "3b", 0, 0, 0.5], ["S", "6c", 0, 0, 0.2427], ["S", "18h", 0.1626, 0.8374, 0.5743]], "relaxed_in": "r²SCAN", "starting_structure": "a calculated one from the Alexandria database"}, "ground_state": {"method": "r²SCAN", "program": "our DFT code", "energy_above_hull_meV_per_atom": 17, "magnetic_order": "none"}, "run_times": {"this_property": ["Our DFT code, r²SCAN single point with Bader charges (16 atoms, 700 k-points): 26 s on 16 vCPUs (AMD EPYC)."]}}